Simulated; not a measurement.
{"pair": "Zn–Re", "atomic_numbers": [30, 75], "series": ["Short-range repulsion between Zn and another atom", "Short-range repulsion between Re and another atom"], "about": "The energy of two neutral atoms as they're pushed together, over that of the separate atoms in the same method. It sets how an ion scatters and slows in plasma etching, sputtering and implantation. Each value is that of the lowest electronic state found with the nuclei at rest. A real collision can be too fast to stay in that state, and can eject electrons, and in a solid the neighbours change the last few eV.", "method": "All-electron calculations in PySCF, spin-unrestricted, with scalar relativity (spin-free X2C), Gaussian nuclei, density fitting and no spin–orbit coupling. The basis is Dyall's uncontracted all-electron triple-zeta one, to which we added even-tempered diffuse functions, and d and f functions in its gaps. It has no counterpoise correction. Of the functionals, r²SCAN is the main one, and only ωB97M-V has a term for dispersion.", "search": "At each distance r²SCAN searched the spins and the numbers of filled σ, π, δ and φ orbitals, in the like double-zeta basis, with real orbitals and the symmetry C2v. It moved one electron at a time, tried the neighbouring distances' configurations and orbitals, and tried opposite spins on the two atoms. The other methods ranked up to twelve of its configurations within 2 eV of its lowest, in that basis. Its own lowest few and each of theirs were then run in the triple-zeta basis, where each method gives its lowest. They all start from r²SCAN's orbitals, so they can miss a state that it puts higher or lacks, as where Hartree–Fock would part the two spins further, or slide into another of the same symmetry. No solution's stability was tested, so one may be a saddle point, and too high. For each free atom, up to eight within 2 eV were run in every method. A d-block atom was also run from every high-spin filling of its s and d orbitals, and of their hybrids. Under about 100 eV, Hartree–Fock then made a like search of its own for the pair, and gives the lower of its two results. MP2 and CCSD(T) weren't run on that search's states.", "correlated_methods": "CCSD(T) is unrestricted MP2 in the triple-zeta basis, plus the difference between CCSD(T) and MP2 in the double-zeta one, without its highest empty orbitals. For the pair it's the lowest over the configurations that are lowest in r²SCAN, ωB97M-V or MP2. A run with an amplitude over 0.6 has broken down, and isn't counted, for the pair or for an atom. CCSD(T) also needs the same Hartree–Fock determinant in both bases. So under 100 eV it isn't given where a jump in the difference between their MP2 correlation energies suggests otherwise, as at about 0.2% of points. MP2 and CCSD(T) correlate the outer 19 of the 105 electrons, and are given only at distances where a gap still lies between those and the rest. In MP2 tests of four heavy pairs that freeze shallow shells, that raised the repulsion by up to 4% at 20 to 110 eV, and by up to 16% at a few eV.", "formulas": "ZBL, Kr–C and Molière aren't calculations of this pair. They're the general screened Coulomb formulas that simulators of sputtering and implantation use, with the last two on Firsov's screening length, as in SDTrimSP's manual (Mutzke et al., report IPP 2019-02).", "numerical_checks": "A sample of 89 pairs was searched again, about twice as widely. Atoms with open d shells are the hardest to search, and there is one such atom in 39 of those pairs, and two in 14. Of the sample's 1845 distances, the second search was over 0.05 eV lower at 5 (at worst by 0.08 eV, for Mg–La at 2.2 Å, or 4% of its energy of 2.11 eV), and the first at 4 (at worst by 0.12 eV, for Br–Zr at 2 Å, or 7.1% of its energy of -1.67 eV). At 24 test geometries of 12 pairs, a much finer grid, exact integrals on the same density, and dropping fewer nearly dependent functions each moved r²SCAN's repulsion by at most 0.004 eV, and at most 0.7%.", "lab_check": "This sort of pair hasn't been checked against measurements, which we have only for pairs of noble gases. Pairs of noble gases missed our check against 26 curves of 14 pairs, which were fitted to the scattering of fast beams between 1954 and 1974, and mostly come from one review (Leonas, Sov. Phys. Usp. 15, 266 (1973)). At the middles of those curves, from 0.4 to 78 eV, r²SCAN's closest approach is off by a mean 5.4% (the mark was 5%, the signed mean is +3.7% and the worst 13%), CCSD(T)'s by 5.4% and the ZBL formula's by 9.7%. In its changes between pairs, of a mean 0.61 Å, r²SCAN is off by 21% (the mark was a third), with the right sign in 219 of the 222 over 0.1 Å.", "doubts": ["All the methods lack spin–orbit coupling, which is strong in Re. In rough tests of six pairs with W, Pt, Pb or Bi (smeared r²SCAN without spin, in the double-zeta basis), it raised the repulsion by 8 to 48% at 2 to 5 eV, and moved it by up to 5% near 35 eV, and by at most 0.6% over 200 eV. So the last few eV are probably too low, and the free atom's spin needn't be the real one's.", "Some of these results are doubtful; see the notes after them."], "free_atoms_in_r²SCAN": {"Zn": {"spin": 0, "highest_filled_level_eV": -6.22}, "Re": {"spin": 5, "highest_filled_level_eV": -4.91}}, "energies_eV": [{"distance_Å": 0.35, "r²SCAN": 7874.8, "LDA": 7858.3, "PBE0": 7870.2, "ωB97M-V": 7874.4, "Hartree–Fock": 7874.8, "ZBL": 8724.4, "Kr–C": 7972.7, "Molière": 9008.2}, {"distance_Å": 0.4, "r²SCAN": 5319.8, "LDA": 5307.2, "PBE0": 5316.8, "ωB97M-V": 5320.2, "Hartree–Fock": 5319.5, "ZBL": 6022.0, "Kr–C": 5460.8, "Molière": 6452.6}, {"distance_Å": 0.45, "r²SCAN": 3726.1, "LDA": 3716.0, "PBE0": 3724.1, "ωB97M-V": 3727.1, "Hartree–Fock": 3726.7, "ZBL": 4273.9, "Kr–C": 3840.6, "Molière": 4721.1}, {"distance_Å": 0.5, "r²SCAN": 2677.1, "LDA": 2668.7, "PBE0": 2675.9, "ωB97M-V": 2678.6, "Hartree–Fock": 2679.0, "ZBL": 3102.4, "Kr–C": 2761.0, "Molière": 3508.6}, {"distance_Å": 0.6, "r²SCAN": 1421.2, "LDA": 1415.1, "PBE0": 1420.9, "ωB97M-V": 1423.0, "Hartree–Fock": 1424.5, "ZBL": 1722.8, "Kr–C": 1503.6, "Molière": 2003.0}, {"distance_Å": 0.7, "r²SCAN": 771.3, "LDA": 767.2, "PBE0": 771.4, "ωB97M-V": 772.9, "Hartree–Fock": 773.2, "ZBL": 1008.4, "Kr–C": 863.5, "Molière": 1179.2}, {"distance_Å": 0.8, "r²SCAN": 440.9, "LDA": 437.8, "PBE0": 441.2, "ωB97M-V": 442.3, "Hartree–Fock": 443.1, "ZBL": 613.8, "Kr–C": 515.3, "Molière": 709.3}, {"distance_Å": 0.9, "r²SCAN": 264.0, "LDA": 261.2, "PBE0": 264.4, "ωB97M-V": 265.2, "Hartree–Fock": 267.0, "MP2": 267.6, "CCSD(T)": 267.7, "ZBL": 385.4, "Kr–C": 316.2, "Molière": 433.5}, {"distance_Å": 1.0, "r²SCAN": 162.9, "LDA": 160.2, "PBE0": 163.4, "ωB97M-V": 164.1, "Hartree–Fock": 167.0, "MP2": 165.6, "CCSD(T)": 166.2, "ZBL": 248.3, "Kr–C": 198.1, "Molière": 268.3}, {"distance_Å": 1.1, "r²SCAN": 102.4, "LDA": 100.0, "PBE0": 103.1, "ωB97M-V": 103.7, "Hartree–Fock": 107.5, "MP2": 104.3, "CCSD(T)": 105.2, "ZBL": 163.6, "Kr–C": 126.0, "Molière": 167.8}, {"distance_Å": 1.2, "r²SCAN": 65.23, "LDA": 63.18, "PBE0": 66.05, "ωB97M-V": 66.65, "Hartree–Fock": 70.59, "MP2": 66.86, "CCSD(T)": 67.5, "ZBL": 110.0, "Kr–C": 81.15, "Molière": 105.7}, {"distance_Å": 1.3, "r²SCAN": 42.27, "LDA": 40.43, "PBE0": 43.09, "ωB97M-V": 43.63, "Hartree–Fock": 47.48, "MP2": 43.63, "CCSD(T)": 44.22, "ZBL": 75.31, "Kr–C": 52.73, "Molière": 67.13}, {"distance_Å": 1.4, "r²SCAN": 27.39, "LDA": 26.03, "PBE0": 28.38, "ωB97M-V": 29.04, "Hartree–Fock": 32.5, "MP2": 28.86, "CCSD(T)": 29.37, "ZBL": 52.43, "Kr–C": 34.52, "Molière": 42.87}, {"distance_Å": 1.5, "r²SCAN": 17.75, "LDA": 16.56, "PBE0": 18.67, "ωB97M-V": 19.35, "Hartree–Fock": 22.39, "MP2": 19.65, "CCSD(T)": 19.67, "ZBL": 37.06, "Kr–C": 22.74, "Molière": 27.52}, {"distance_Å": 1.6, "r²SCAN": 11.48, "LDA": 10.43, "PBE0": 12.31, "ωB97M-V": 12.99, "Hartree–Fock": 15.55, "MP2": 13.24, "CCSD(T)": 13.19, "ZBL": 26.56, "Kr–C": 15.05, "Molière": 17.74}, {"distance_Å": 1.8, "r²SCAN": 4.744, "LDA": 3.918, "PBE0": 5.422, "ωB97M-V": 6.084, "Hartree–Fock": 7.733, "MP2": 6.073, "CCSD(T)": 6.173, "ZBL": 14.14, "Kr–C": 6.676, "Molière": 7.458}, {"distance_Å": 2.0, "r²SCAN": 1.672, "LDA": 1.336, "PBE0": 2.244, "ωB97M-V": 2.926, "Hartree–Fock": 4.038, "MP2": 2.778, "CCSD(T)": 2.906, "ZBL": 7.825, "Kr–C": 3.001, "Molière": 3.174}, {"distance_Å": 2.2, "r²SCAN": 0.371, "LDA": 0.135, "PBE0": 0.855, "ωB97M-V": 1.283, "Hartree–Fock": 2.259, "MP2": 1.393, "CCSD(T)": 1.367, "ZBL": 4.463, "Kr–C": 1.363, "Molière": 1.365}, {"distance_Å": 2.4, "r²SCAN": -0.026, "LDA": -0.376, "PBE0": 0.28, "ωB97M-V": 0.535, "Hartree–Fock": 1.347, "MP2": 0.688, "CCSD(T)": 0.591, "ZBL": 2.604, "Kr–C": 0.624, "Molière": 0.592}, {"distance_Å": 2.6, "r²SCAN": -0.187, "LDA": -0.516, "PBE0": 0.0, "ωB97M-V": 0.19, "Hartree–Fock": 0.853, "MP2": 0.292, "CCSD(T)": 0.221, "ZBL": 1.546, "Kr–C": 0.288, "Molière": 0.258}], "closest_approach": {"about": "The turning point of a head-on collision with that energy in the centre-of-mass frame, by interpolating each method's energies.", "values": [{"energy_eV": 1, "distance_Å": {"r²SCAN": 2.078, "LDA": 2.042, "PBE0": 2.169, "ωB97M-V": 2.259, "Hartree–Fock": 2.528, "MP2": 2.296, "CCSD(T)": 2.277, "ZBL": 2.771, "Kr–C": 2.279, "Molière": 2.274}, "formulas'_errors_in_%_of_r²SCAN's_distance": {"ZBL": 33.4, "Kr–C": 9.7, "Molière": 9.5}, "of_the_methods_but_Hartree–Fock": {"spread_in_%_of_r²SCAN's_distance": 12.2, "against_ZBL": "all stop the atoms closer together"}}, {"energy_eV": 3, "distance_Å": {"r²SCAN": 1.893, "LDA": 1.854, "PBE0": 1.936, "ωB97M-V": 1.994, "Hartree–Fock": 2.099, "MP2": 1.979, "CCSD(T)": 1.991, "ZBL": 2.347, "Kr–C": 2.0, "Molière": 2.013}, "formulas'_errors_in_%_of_r²SCAN's_distance": {"ZBL": 24.0, "Kr–C": 5.6, "Molière": 6.3}, "of_the_methods_but_Hartree–Fock": {"spread_in_%_of_r²SCAN's_distance": 7.4, "against_ZBL": "all stop the atoms closer together"}}, {"energy_eV": 10, "distance_Å": {"r²SCAN": 1.632, "LDA": 1.609, "PBE0": 1.651, "ωB97M-V": 1.668, "Hartree–Fock": 1.725, "MP2": 1.672, "CCSD(T)": 1.672, "ZBL": 1.916, "Kr–C": 1.7, "Molière": 1.732}, "formulas'_errors_in_%_of_r²SCAN's_distance": {"ZBL": 17.4, "Kr–C": 4.2, "Molière": 6.1}, "of_the_methods_but_Hartree–Fock": {"spread_in_%_of_r²SCAN's_distance": 3.8, "against_ZBL": "all stop the atoms closer together"}}, {"energy_eV": 30, "distance_Å": {"r²SCAN": 1.379, "LDA": 1.368, "PBE0": 1.387, "ωB97M-V": 1.392, "Hartree–Fock": 1.421, "MP2": 1.39, "CCSD(T)": 1.395, "ZBL": 1.563, "Kr–C": 1.433, "Molière": 1.48}, "formulas'_errors_in_%_of_r²SCAN's_distance": {"ZBL": 13.3, "Kr–C": 3.9, "Molière": 7.4}, "of_the_methods_but_Hartree–Fock": {"spread_in_%_of_r²SCAN's_distance": 1.9, "against_ZBL": "all stop the atoms closer together"}}, {"energy_eV": 100, "distance_Å": {"r²SCAN": 1.105, "LDA": 1.1, "PBE0": 1.107, "ωB97M-V": 1.108, "Hartree–Fock": 1.117, "MP2": 1.109, "CCSD(T)": 1.111, "ZBL": 1.225, "Kr–C": 1.152, "Molière": 1.212}, "formulas'_errors_in_%_of_r²SCAN's_distance": {"ZBL": 10.8, "Kr–C": 4.3, "Molière": 9.7}, "of_the_methods_but_Hartree–Fock": {"spread_in_%_of_r²SCAN's_distance": 1.0, "against_ZBL": "all stop the atoms closer together"}}, {"energy_eV": 300, "distance_Å": {"r²SCAN": 0.874, "LDA": 0.873, "PBE0": 0.875, "ωB97M-V": 0.875, "Hartree–Fock": 0.876, "ZBL": 0.956, "Kr–C": 0.911, "Molière": 0.977}, "formulas'_errors_in_%_of_r²SCAN's_distance": {"ZBL": 9.4, "Kr–C": 4.2, "Molière": 11.7}, "of_the_methods_but_Hartree–Fock": {"spread_in_%_of_r²SCAN's_distance": 0.3, "against_ZBL": "all stop the atoms closer together"}}, {"energy_eV": 1000, "distance_Å": {"r²SCAN": 0.657, "LDA": 0.656, "PBE0": 0.657, "ωB97M-V": 0.657, "Hartree–Fock": 0.657, "ZBL": 0.702, "Kr–C": 0.673, "Molière": 0.732}, "formulas'_errors_in_%_of_r²SCAN's_distance": {"ZBL": 6.8, "Kr–C": 2.4, "Molière": 11.5}, "of_the_methods_but_Hartree–Fock": {"spread_in_%_of_r²SCAN's_distance": 0.2, "against_ZBL": "all stop the atoms closer together"}}, {"energy_eV": 3000, "distance_Å": {"r²SCAN": 0.4826, "LDA": 0.4821, "PBE0": 0.4825, "ωB97M-V": 0.4827, "Hartree–Fock": 0.4827, "ZBL": 0.505, "Kr–C": 0.4871, "Molière": 0.527}, "formulas'_errors_in_%_of_r²SCAN's_distance": {"ZBL": 4.7, "Kr–C": 0.9, "Molière": 9.3}, "of_the_methods_but_Hartree–Fock": {"spread_in_%_of_r²SCAN's_distance": 0.1, "against_ZBL": "all stop the atoms closer together"}}]}, "momentum_transfer_cross_section": {"about": "The classical scattering integral of 1 − cos θ over the impact area, at that energy in the centre-of-mass frame, by our own quadrature. A calculated curve counts only where it's positive, so the pair's attraction is left out. The nuclear stopping is the energy that the moving atom loses to one at rest, integrated over the impact area, and so is that area times half its loss in a head-on collision. It's for the elements' mean masses, and leaves out electronic stopping.", "values": [{"energy_eV": 100, "area_Å²": {"r²SCAN": 4.4, "LDA": 4.35, "PBE0": 4.42, "ωB97M-V": 4.42, "MP2": 4.43, "CCSD(T)": 4.44, "ZBL": 5.45, "Kr–C": 4.76, "Molière": 5.2}, "formulas'_errors_in_%_of_r²SCAN's_area": {"ZBL": 23.7, "Kr–C": 8.2, "Molière": 18.1}, "nuclear_stopping": {"Zn on Re": {"energy_in_the_laboratory_eV": 135, "eV_Å²": {"r²SCAN": 229.0, "ZBL": 283.0}}, "Re on Zn": {"energy_in_the_laboratory_eV": 385, "eV_Å²": {"r²SCAN": 652.0, "ZBL": 806.0}}}}, {"energy_eV": 300, "area_Å²": {"r²SCAN": 2.82, "LDA": 2.8, "PBE0": 2.82, "ωB97M-V": 2.82, "ZBL": 3.39, "Kr–C": 3.06, "Molière": 3.47}, "formulas'_errors_in_%_of_r²SCAN's_area": {"ZBL": 20.3, "Kr–C": 8.7, "Molière": 23.1}, "nuclear_stopping": {"Zn on Re": {"energy_in_the_laboratory_eV": 405, "eV_Å²": {"r²SCAN": 439.0, "ZBL": 528.0}}, "Re on Zn": {"energy_in_the_laboratory_eV": 1154, "eV_Å²": {"r²SCAN": 1250.0, "ZBL": 1500.0}}}}, {"energy_eV": 1000, "area_Å²": {"r²SCAN": 1.62, "LDA": 1.61, "PBE0": 1.62, "ωB97M-V": 1.62, "ZBL": 1.89, "Kr–C": 1.73, "Molière": 2.03}, "formulas'_errors_in_%_of_r²SCAN's_area": {"ZBL": 16.5, "Kr–C": 6.9, "Molière": 25.6}, "nuclear_stopping": {"Zn on Re": {"energy_in_the_laboratory_eV": 1351, "eV_Å²": {"r²SCAN": 841.0, "ZBL": 980.0}}, "Re on Zn": {"energy_in_the_laboratory_eV": 3848, "eV_Å²": {"r²SCAN": 2400.0, "ZBL": 2790.0}}}}, {"energy_eV": 3000, "area_Å²": {"r²SCAN": 0.916, "LDA": 0.914, "PBE0": 0.916, "ωB97M-V": 0.916, "ZBL": 1.02, "Kr–C": 0.942, "Molière": 1.12}, "formulas'_errors_in_%_of_r²SCAN's_area": {"ZBL": 11.1, "Kr–C": 2.9, "Molière": 21.9}, "nuclear_stopping": {"Zn on Re": {"energy_in_the_laboratory_eV": 4053, "eV_Å²": {"r²SCAN": 1430.0, "ZBL": 1590.0}}, "Re on Zn": {"energy_in_the_laboratory_eV": 11544, "eV_Å²": {"r²SCAN": 4070.0, "ZBL": 4520.0}}}}]}, "electronic_states": {"about": "In r²SCAN. The screening is the energy as a share of the bare nuclei's repulsion. The spin is the excess of electrons with one spin over those with the other, or 2S. Where S² is well over S(S + 1), the determinant mixes several spin states, and its spin needn't be the true ground state's. Other methods' spins are given where their lowest configuration's differs. A dipole is positive if the second atom's end is. The next configuration's energy is over the lowest's, and is given only where one that was run lies within 1 eV. It has to differ in its numbers of σ, π, δ or φ electrons, or of doubly filled orbitals.", "values": [{"distance_Å": 0.35, "screening": 0.0851, "electrons": "37 σ, 44 π, 20 δ, 4 φ", "spin": 1, "S²": 0.76, "highest_filled_level_eV": -5.67, "dipole_D": -0.64, "starts_tried": 5}, {"distance_Å": 0.4, "screening": 0.0657, "electrons": "37 σ, 44 π, 20 δ, 4 φ", "spin": 1, "S²": 0.76, "highest_filled_level_eV": -5.32, "dipole_D": 0.95, "starts_tried": 5}, {"distance_Å": 0.45, "screening": 0.0518, "electrons": "37 σ, 44 π, 20 δ, 4 φ", "spin": 1, "S²": 0.76, "highest_filled_level_eV": -5.34, "dipole_D": 2.12, "starts_tried": 7}, {"distance_Å": 0.5, "screening": 0.0413, "electrons": "37 σ, 44 π, 20 δ, 4 φ", "spin": 1, "S²": 0.76, "highest_filled_level_eV": -5.38, "dipole_D": 3.43, "starts_tried": 7}, {"distance_Å": 0.6, "screening": 0.0263, "electrons": "38 σ, 43 π, 20 δ, 4 φ", "spin": 1, "S²": 0.86, "highest_filled_level_eV": -4.82, "dipole_D": 4.57, "next_configuration_eV": 0.64, "starts_tried": 12}, {"distance_Å": 0.7, "screening": 0.0167, "electrons": "38 σ, 43 π, 20 δ, 4 φ", "spin": 1, "S²": 0.76, "highest_filled_level_eV": -4.42, "dipole_D": 4.02, "spin_in_other_methods": {"Hartree–Fock": 3}, "next_configuration_eV": 0.54, "starts_tried": 16}, {"distance_Å": 0.8, "screening": 0.0109, "electrons": "38 σ, 43 π, 20 δ, 4 φ", "spin": 1, "S²": 0.76, "highest_filled_level_eV": -4.34, "dipole_D": 4.01, "spin_in_other_methods": {"Hartree–Fock": 3}, "next_configuration_eV": 0.48, "starts_tried": 14}, {"distance_Å": 0.9, "screening": 0.00733, "electrons": "38 σ, 43 π, 20 δ, 4 φ", "spin": 1, "S²": 0.76, "highest_filled_level_eV": -4.35, "dipole_D": 3.95, "spin_in_other_methods": {"Hartree–Fock": 3}, "next_configuration_eV": 0.44, "starts_tried": 14}, {"distance_Å": 1.0, "screening": 0.00503, "electrons": "38 σ, 43 π, 20 δ, 4 φ", "spin": 1, "S²": 0.76, "highest_filled_level_eV": -4.4, "dipole_D": 3.68, "spin_in_other_methods": {"Hartree–Fock": 3}, "next_configuration_eV": 0.44, "starts_tried": 14}, {"distance_Å": 1.1, "screening": 0.00348, "electrons": "38 σ, 44 π, 19 δ, 4 φ", "spin": 1, "S²": 0.77, "highest_filled_level_eV": -4.68, "dipole_D": 3.62, "spin_in_other_methods": {"Hartree–Fock": 3}, "next_configuration_eV": 0.1, "starts_tried": 20}, {"distance_Å": 1.2, "screening": 0.00242, "electrons": "38 σ, 44 π, 19 δ, 4 φ", "spin": 1, "S²": 0.78, "highest_filled_level_eV": -4.66, "dipole_D": 3.13, "next_configuration_eV": 0.54, "starts_tried": 15}, {"distance_Å": 1.3, "screening": 0.0017, "electrons": "38 σ, 44 π, 19 δ, 4 φ", "spin": 1, "S²": 0.78, "highest_filled_level_eV": -4.44, "dipole_D": 2.67, "spin_in_other_methods": {"Hartree–Fock": 3}, "next_configuration_eV": 0.09, "starts_tried": 20}, {"distance_Å": 1.4, "screening": 0.00118, "electrons": "39 σ, 44 π, 18 δ, 4 φ", "spin": 3, "S²": 3.79, "highest_filled_level_eV": -4.84, "dipole_D": 2.35, "next_configuration_eV": 0.56, "starts_tried": 15}, {"distance_Å": 1.5, "screening": 0.000822, "electrons": "39 σ, 44 π, 18 δ, 4 φ", "spin": 3, "S²": 3.8, "highest_filled_level_eV": -4.57, "dipole_D": 1.97, "starts_tried": 15}, {"distance_Å": 1.6, "screening": 0.000567, "electrons": "39 σ, 44 π, 18 δ, 4 φ", "spin": 3, "S²": 3.81, "highest_filled_level_eV": -4.36, "dipole_D": 1.59, "spin_in_other_methods": {"Hartree–Fock": 5}, "next_configuration_eV": 0.73, "starts_tried": 17}, {"distance_Å": 1.8, "screening": 0.000264, "electrons": "39 σ, 44 π, 18 δ, 4 φ", "spin": 3, "S²": 3.85, "highest_filled_level_eV": -4.05, "dipole_D": 0.92, "spin_in_other_methods": {"Hartree–Fock": 5, "MP2": 5}, "next_configuration_eV": 0.14, "starts_tried": 20}, {"distance_Å": 2.0, "screening": 0.000103, "electrons": "40 σ, 43 π, 18 δ, 4 φ", "spin": 5, "S²": 8.82, "highest_filled_level_eV": -4.23, "dipole_D": 0.82, "next_configuration_eV": 0.38, "starts_tried": 20}, {"distance_Å": 2.2, "screening": 2.52e-05, "electrons": "40 σ, 43 π, 18 δ, 4 φ", "spin": 5, "S²": 8.84, "highest_filled_level_eV": -3.93, "dipole_D": 0.7, "spin_in_other_methods": {"Hartree–Fock": 7}, "next_configuration_eV": 0.26, "starts_tried": 19}, {"distance_Å": 2.4, "screening": -1.94e-06, "electrons": "40 σ, 43 π, 18 δ, 4 φ", "spin": 5, "S²": 8.86, "highest_filled_level_eV": -3.66, "dipole_D": 0.54, "spin_in_other_methods": {"Hartree–Fock": 7}, "next_configuration_eV": 0.05, "starts_tried": 19}, {"distance_Å": 2.6, "screening": -1.5e-05, "electrons": "41 σ, 42 π, 18 δ, 4 φ", "spin": 5, "S²": 8.8, "highest_filled_level_eV": -4.2, "dipole_D": -0.98, "next_configuration_eV": 0.18, "starts_tried": 19}]}, "convergence_with_the_basis": [{"distance_Å": 0.5, "r²SCAN_eV": {"double_zeta": 2714.8, "triple_zeta": 2677.1, "quadruple_zeta": 2671.6}, "triple_over_quadruple_in_%": 0.2}, {"distance_Å": 0.9, "r²SCAN_eV": {"double_zeta": 268.7, "triple_zeta": 264.0, "quadruple_zeta": 262.9}, "triple_over_quadruple_in_%": 0.4}, {"distance_Å": 1.4, "r²SCAN_eV": {"double_zeta": 27.87, "triple_zeta": 27.39, "quadruple_zeta": 27.26}, "triple_over_quadruple_in_%": 0.5}, {"distance_Å": 1.8, "r²SCAN_eV": {"double_zeta": 4.889, "triple_zeta": 4.744, "quadruple_zeta": 4.717}, "triple_over_quadruple_in_%": 0.6}], "against_VASP": {"about": "How close VASP's PAW files can come. These are other runs than those above: r²SCAN without spin and with Fermi smearing of 0.3 eV, for the pair and its atoms, so that both codes treat spin and occupations alike. The values are free energies. VASP had its PBE-made files, a cubic box of 11 Å and the stated cutoff. Its error is against PySCF with all electrons, and includes those of its frozen cores, its overlapping spheres, its cutoff and its box, and that of PySCF's basis. The box's reached 3.5% in tests with Cs, at 3 eV. VASP's error is given as a percentage only where the all-electron repulsion is over 3 eV. A null is a run that didn't converge or finish, as VASP's may not where its spheres overlap far.", "values": [{"distance_Å": 1.0, "all_electrons_eV": 159.5, "VASP_eV": {"Zn and Re at 400 eV": 114.3, "Zn and Re_pv at 400 eV": 187.9, "Zn_sv_GW and Re_sv_GW at 900 eV": 194.8}, "error_in_%": {"Zn and Re at 400 eV": -28.3, "Zn and Re_pv at 400 eV": 17.8, "Zn_sv_GW and Re_sv_GW at 900 eV": 22.1}}, {"distance_Å": 1.1, "all_electrons_eV": 99.02, "VASP_eV": {"Zn and Re at 400 eV": 74.08, "Zn and Re_pv at 400 eV": 119.1, "Zn_sv_GW and Re_sv_GW at 900 eV": 113.7}, "error_in_%": {"Zn and Re at 400 eV": -25.2, "Zn and Re_pv at 400 eV": 20.3, "Zn_sv_GW and Re_sv_GW at 900 eV": 14.8}}, {"distance_Å": 1.2, "all_electrons_eV": 62.06, "VASP_eV": {"Zn and Re at 400 eV": 48.19, "Zn and Re_pv at 400 eV": 74.95, "Zn_sv_GW and Re_sv_GW at 900 eV": 67.35}, "error_in_%": {"Zn and Re at 400 eV": -22.4, "Zn and Re_pv at 400 eV": 20.8, "Zn_sv_GW and Re_sv_GW at 900 eV": 8.5}}, {"distance_Å": 1.3, "all_electrons_eV": 39.2, "VASP_eV": {"Zn and Re at 400 eV": 31.51, "Zn and Re_pv at 400 eV": 46.75, "Zn_sv_GW and Re_sv_GW at 900 eV": 40.89}, "error_in_%": {"Zn and Re at 400 eV": -19.6, "Zn and Re_pv at 400 eV": 19.3, "Zn_sv_GW and Re_sv_GW at 900 eV": 4.3}}, {"distance_Å": 1.4, "all_electrons_eV": 24.84, "VASP_eV": {"Zn and Re at 400 eV": 20.66, "Zn and Re_pv at 400 eV": 28.85, "Zn_sv_GW and Re_sv_GW at 900 eV": 25.38}, "error_in_%": {"Zn and Re at 400 eV": -16.8, "Zn and Re_pv at 400 eV": 16.1, "Zn_sv_GW and Re_sv_GW at 900 eV": 2.2}}, {"distance_Å": 1.5, "all_electrons_eV": 15.63, "VASP_eV": {"Zn and Re at 400 eV": 13.47, "Zn and Re_pv at 400 eV": 17.61, "Zn_sv_GW and Re_sv_GW at 900 eV": 15.86}, "error_in_%": {"Zn and Re at 400 eV": -13.8, "Zn and Re_pv at 400 eV": 12.7, "Zn_sv_GW and Re_sv_GW at 900 eV": 1.5}}, {"distance_Å": 1.6, "all_electrons_eV": 9.575, "VASP_eV": {"Zn and Re at 400 eV": 8.543, "Zn and Re_pv at 400 eV": 10.54, "Zn_sv_GW and Re_sv_GW at 900 eV": 9.71}, "error_in_%": {"Zn and Re at 400 eV": -10.8, "Zn and Re_pv at 400 eV": 10.1, "Zn_sv_GW and Re_sv_GW at 900 eV": 1.4}}, {"distance_Å": 1.8, "all_electrons_eV": 2.901, "VASP_eV": {"Zn and Re at 400 eV": 2.724, "Zn and Re_pv at 400 eV": 3.159, "Zn_sv_GW and Re_sv_GW at 900 eV": 2.945}}, {"distance_Å": 2.0, "all_electrons_eV": 0.101, "VASP_eV": {"Zn and Re at 400 eV": 0.09, "Zn and Re_pv at 400 eV": 0.18, "Zn_sv_GW and Re_sv_GW at 900 eV": 0.113}}, {"distance_Å": 2.2, "all_electrons_eV": -0.922, "VASP_eV": {"Zn and Re at 400 eV": -0.916, "Zn and Re_pv at 400 eV": -0.894, "Zn_sv_GW and Re_sv_GW at 900 eV": -0.914}}, {"distance_Å": 2.4, "all_electrons_eV": -1.165, "VASP_eV": {"Zn and Re at 400 eV": -1.163, "Zn and Re_pv at 400 eV": -1.151, "Zn_sv_GW and Re_sv_GW at 900 eV": -1.156}}]}, "notes_on_the_results": {"doubts": ["At 1.4, 1.5 Å a coupled-cluster amplitude is over 0.25, so one determinant describes the pair poorly, and MP2 and CCSD(T) are less sure there."]}, "run_times": ["a free atom's levels in PySCF, in r²SCAN and then Hartree–Fock, to choose its frozen core, 2 runs (1 atoms): 3 to 19 s each on 16 vCPUs (AMD EPYC).", "all-electron runs of a free atom in PySCF: a search of its configurations in r²SCAN, and then LDA, PBE0, ωB97M-V, Hartree–Fock, MP2 and CCSD(T), 2 runs (1 atoms): 11 to 161 s each on 16 vCPUs (AMD EPYC).", "all-electron runs of the pair at each distance in PySCF: a search of its configurations in r²SCAN, and then LDA, PBE0, ωB97M-V, Hartree–Fock, MP2 and CCSD(T) (2 atoms): 5,551 s on 32 vCPUs (AMD EPYC).", "a search of the pair's configurations, in all-electron Hartree–Fock in PySCF (2 atoms): 4,073 s on 32 vCPUs (AMD EPYC).", "all-electron runs of a free atom in PySCF, from each high-spin filling of its s and d orbitals: r²SCAN, LDA, PBE0, ωB97M-V, Hartree–Fock, MP2 and CCSD(T) (1 atoms): 150 s on 16 vCPUs (AMD EPYC).", "all-electron r²SCAN single points without spin in PySCF, of the pair and its atoms (2 atoms): 256 s on 16 vCPUs (AMD EPYC)."]}